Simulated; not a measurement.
{"formula": "Mg4Pt2InAl", "space_group": "P-6m2", "property": "orbital make-up of the electronic states", "method": {"name": "r²SCAN, with Löwdin's projections of the states", "program": "our DFT code", "known_error": "In our tests on 61 crystals, our DFT code and VASP agreed within 0.05 eV on a centre and 1 point on a share nine times in ten, but another choice of orbitals often changes a share by 10 to 60% of itself, and typically moves a centre by 0.1 eV, or by 0.3 for an early metal's d and 0.7 for a metal's p."}, "notes": ["Our DFT code projects the states on free atoms' orbitals, made orthogonal by Löwdin's method, and our own script averages over energy, so counts and shares are approximate.", "A shell's centre is the mean energy of the middle 80% of its filled states, over all its element's atoms, and its marks are the means around their 10% and 90% points. Its count includes its share of the bonds, so a formally empty shell has one too.", "Energies are from the Fermi level, and states are counted down to −12 eV, or −17 for In 5s, In 5p and Al 3p. A shell may have gaps between its marks, so its centre is a mean and needn't be a level. Weight in a distant band can pull a mark far out, and the centre too.", "Densities of states are of both spins, and are converged to about 5%, except beside narrow peaks and in dips. Those at the Fermi level are averaged over about 0.1 eV, so beside a steep edge they take in its tail.", "The rest of the states lies in shells that aren't named, such as most elements' outer s, or in no orbital, as between the atoms. Most metals' empty p shells aren't projected on, so their neighbours' counts and shares take in part of that weight.", "These states are calculated without spin–orbit coupling, which would split In 5p and Pt 5d."], "values": {"filled_shells": {"Pt 5d": {"electrons_per_atom": 9.2, "centre_eV": -3.62, "lower_mark_eV": -4.7, "upper_mark_eV": -2.4}, "In 5s": {"electrons_per_atom": 1.4, "centre_eV": -6.07, "lower_mark_eV": -8.4, "upper_mark_eV": -1.5}, "In 5p": {"electrons_per_atom": 3.0, "centre_eV": -3.0, "lower_mark_eV": -5.9, "upper_mark_eV": -0.4}, "Al 3p": {"electrons_per_atom": 2.9, "centre_eV": -2.87, "lower_mark_eV": -5.8, "upper_mark_eV": -0.4}}, "states_at_the_fermi_level_per_eV_per_atom": 0.3, "mean_states_per_eV_per_atom_in_ranges_from_the_fermi_level": {"−1.5 to 0 eV": 0.4, "−0.3 to 0 eV": 0.39, "0 to 0.3 eV": 0.25, "0 to 1.5 eV": 0.19}, "shares_at_the_fermi_level_percent": {"In 5p": 25, "Al 3p": 24, "Pt 5d": 12, "In 5s": 2, "the rest": 36}, "states_at_the_fermi_level_per_eV_per_atom_of_its_element": {"Pt 5d": 0.14, "In 5s": 0.053, "In 5p": 0.6, "Al 3p": 0.58}}, "structure": {"cell": {"a": 4.506, "c": 8.51}, "sites": [["Mg", "2g", 0, 0, 0.3323], ["Mg", "2h", "1/3", "2/3", 0.1742], ["Pt", "1a", 0, 0, 0], ["Pt", "1d", "1/3", "2/3", 0.5], ["In", "1e", "2/3", "1/3", 0], ["Al", "1f", "2/3", "1/3", 0.5]], "relaxed_in": "r²SCAN", "starting_structure": "a calculated one from the Open Quantum Materials Database"}, "ground_state": {"method": "r²SCAN", "program": "our DFT code", "energy_above_hull_meV_per_atom": 34, "magnetic_order": "none"}, "notes_on_the_results": {"notes": ["Within 1.5 eV of the Fermi level the density of states, per eV and atom and averaged over about 0.1 eV, is highest (0.49) at −0.45 eV. It stays above half of that from −2.23 to +0.18 eV, which reaches beyond those 1.5 eV. Within 1.5 eV of the Fermi level it is lowest (0.15) at +0.85 eV."]}, "run_times": {"this_property": ["Our DFT code, r²SCAN single point with density of states (8 atoms, 324 k-points, 2,312-point k-mesh for the density of states): 58 s on 4 vCPUs (AMD EPYC)."]}}